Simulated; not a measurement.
{"formula": "CsCdMnCl6", "space_group": "C2", "property": "magnetic ordering temperature, exchange couplings and magnons", "method": {"name": "r²SCAN+U+rVV10 (U = 1.7 eV on Mn) fit to collinear orders' energies, with a classical Monte Carlo", "program": "The DFT code and UppASD 6.0.2", "known_error": "On oxides and fluorides with a U it was mostly too low, and came within a quarter of the measured ordering temperature for 7 of 9 in our first test but only 1 of 11 in a second, where it gave 0.1 to 2 times the measured one, and it was far too high for a ferromagnetic iodide."}, "notes": ["These values belong to the calculated collinear order, which may well not be the real one, and another order would have others.", "The couplings are from the energies of collinear orders, with the relaxed crystal held. 12 runs were made, in cells of up to 36 atoms. The k-meshes have 18 to 45 points.", "The Curie–Weiss temperature is much rougher than an ordering temperature, and can have the wrong sign where couplings compete.", "With the same couplings, quantum spins S would have mean-field and Curie–Weiss temperatures (S + 1)/S times as large as these classical ones.", "With a U the couplings and magnons may still be too strong. Classical spins order too low, which can hide that in the temperature.", "The remaining notes are on the crystal's structure and ground state.", "In our tests on five chlorides and bromides, the gap in r²SCAN with a U was up to 1.5 eV too narrow.", "r²SCAN+U+rVV10 can choose the wrong magnetic order, or give one to a crystal that really has none."], "caution": "Some of these results are doubtful; see the notes after them.", "structure": {"cell": {"a": 6.79, "b": 10.807, "c": 7.725, "beta": 93.79}, "sites": [["Cs", "2a", 0, 0, 0], ["Cd", "2b", 0, 0.6736, 0.5], ["Mn", "2b", 0, 0.3197, 0.5], ["Cl", "4c", 0.1398, 0.4735, 0.6746], ["Cl", "4c", 0.1709, 0.1732, 0.6709], ["Cl", "4c", 0.2098, 0.8061, 0.7089]], "relaxed_in": "r²SCAN+U+rVV10 (U = 1.7 eV on Mn)", "starting_structure": "a calculated one from the Alexandria database"}, "values": {"curie_temperature_K": null}, "ground_state": {"method": "r²SCAN+U+rVV10", "program": "dft", "energy_above_hull_meV_per_atom": 59, "magnetic_order": "ferromagnetic", "kind_of_order_is_decided_in_this_method": false}, "notes_on_the_results": {"notes": ["The fit is too poor for any of the figures below to be given as a value. Such a misfit comes from couplings of more than two spins, from orbitals that are filled differently in different orders, or from longer couplings than could be fitted.", "They are fitted to E = −Σ J e·e over pairs of unit vectors, so a positive J favours parallel spins. There are 3 couplings, out to 7.7 Å, which take in those of longer bonds. Of the couplings, 2 are too small to tell from none, and taken as none. The fit misses the energies by 0.04 meV per spin, where those energies span 0.41 meV per spin. The spins are Mn 4.0 μB, by the orders' net moments.", "The chief couplings in meV, each with the first atom's number of such neighbours: Mn–Mn +0.09 (4 at 6.38 Å).", "All of one atom's couplings add up to: Mn +0.36 meV.", "In the model this order is stable against every small turn, so no spiral, canting or other order lies lower.", "In a classical Monte Carlo (UppASD) it orders at 0.59 K, against 1.4 K in mean field. In one direction its order has next to no stiffness, since its layers or chains are hardly coupled or since couplings cancel, and a lone layer or chain of such spins never quite orders. So the Monte Carlo's figure is only an estimate: the temperature at which the order spreads across the finite sample that was simulated, or across one of its layers. Whether and where the real crystal orders would depend on its anisotropy and on quantum fluctuations, which are left out. The Curie–Weiss temperature is +1.4 K for these classical spins.", "Magnons, by UppASD's linear spin-wave theory without anisotropy: their band is 0.36 meV wide, and some spins twist almost freely, at least in one direction, so no stiffness is given for the long waves.", "The remaining notes are on the crystal's structure and ground state.", "The magnetic order is undecided, since the lowest states are too close to rank with confidence."]}, "run_times": {"this_property": ["r²SCAN+U+rVV10 single point, 12 runs (spin-polarised): from 19 s (18 atoms, 36 k-points) to 53 s (36 atoms, 18 k-points) on 16 vCPUs, summing to 6.1 min.", "UppASD, classical Heisenberg Monte Carlo temperature scan with the model's ground state and spin waves (1 spin and 2 couplings per cell, supercells of some thousands of spins): 20 s on 16 vCPUs (AMD EPYC).", "Together these used 1.7 vCPU-hours."]}}